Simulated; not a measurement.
{"formula": "Pd14AgSn", "space_group": "P4/mmm", "property": "relaxed structure and formation energy", "method": {"name": "r²SCAN", "program": "dft", "known_error": "On alloys and other crystals with few anions or none in our tests, it missed measured formation enthalpies by 0.05 eV per atom and volumes by 1.5% on average. Its competing phases and elements may have used any of our builds. Put on one zero, their energies agreed within 0.13 meV per atom in nine of ten, but about one magnetic run in fifty ended in another state."}, "notes": ["A learned potential took the relaxation's first steps, and DFT finished it. No distortion of lower symmetry was looked for, except any that an order of spins or orbitals brings, so the crystal may be unstable against one.", "The values with spin–orbit coupling rest on a further run, with no atom moved. All the others leave it out.", "The hull is built from a list of measured and predicted phases of these elements, in the same method. Most of those were relaxed by a learned potential and then loosely by DFT, which in a few left the potential's cell as it was.", "In our tests the cohesive energies of 22 transition metals missed by 0.4 eV per atom on average, and a compound carries its elements' errors in proportion.", "The states at the Fermi level are averaged over about 0.1 eV.", "A label such as Pd1 counts that element's sites, in the structure's order.", "The formation energy is relative to fcc Pd (ferromagnetic in r²SCAN, unlike the real metal; the moments lower that metal by about 10 meV per Pd atom), fcc Ag and grey Sn.", "Our list of phases has no other structure of this formula, so none was compared.", "r²SCAN puts grey tin, the reference for Sn, about 0.1 eV per atom too far below white tin, the metal (against the real difference in Mehl et al., arXiv:2010.07168). So a metal's formation energy can be about 0.1 eV too high for each Sn atom, as our fit to measured intermetallics also finds, with a wide scatter. That changes its energy above the hull only where elemental Sn is a competing phase."], "structure": {"cell": {"a": 5.573, "c": 7.883}, "sites": [["Pd", "1a", 0, 0, 0], ["Pd", "1c", 0.5, 0.5, 0], ["Pd", "2e", 0, 0.5, 0.5], ["Pd", "2f", 0, 0.5, 0], ["Pd", "8r", 0.2508, 0.2508, 0.2482], ["Ag", "1b", 0, 0, 0.5], ["Sn", "1d", 0.5, 0.5, 0.5]], "relaxed_in": "r²SCAN", "before_relaxation": {"source": "a calculated one from the Alexandria database", "space_group": "P4/mmm", "cell": {"a": 5.654, "c": 7.907}, "sites": [["Pd", "1a", 0, 0, 0], ["Pd", "1c", 0.5, 0.5, 0], ["Pd", "2e", 0, 0.5, 0.5], ["Pd", "2f", 0, 0.5, 0], ["Pd", "8r", 0.2509, 0.2509, 0.2481], ["Ag", "1b", 0, 0, 0.5], ["Sn", "1d", 0.5, 0.5, 0.5]]}}, "values": {"formation_energy_eV_per_atom": -0.14, "energy_above_hull_meV_per_atom": 6, "cohesive_energy_eV_per_atom": 4.11, "band_gap_eV": 0.0, "states_at_fermi_level_per_eV_per_atom": 1.24, "unenhanced_sommerfeld_coefficient_mJ_per_K2_per_mol_of_atoms": 2.93, "density_g_per_cm3": 11.64, "volume_Å3_per_atom": 15.3, "magnetic_order": "none", "formation_energy_with_spin_orbit_eV_per_atom": -0.14, "band_gap_with_spin_orbit_eV": 0.0, "states_at_fermi_level_with_spin_orbit_per_eV_per_atom": 1.21, "dimensions_of_bonding": 3, "is_polar": false, "nearest_neighbours_Å": {"Pd–Pd": 2.77, "Pd–Ag": 2.79, "Pd–Sn": 2.79}, "neighbours": {"Pd1, Pd2 and Pd4": "12 Pd at 2.77 to 2.79 Å [cuboctahedron]", "Pd3": "2 Ag at 2.79 Å, 2 Sn at 2.79 Å and 8 Pd at 2.80 Å [cuboctahedron]", "Pd5": "10 Pd (1 at 2.77, 5 at 2.78 and 4 at 2.80 Å), 1 Sn at 2.79 Å and 1 Ag at 2.80 Å [cuboctahedron]", "Ag": "12 Pd (4 at 2.79 and 8 at 2.80 Å) [cuboctahedron]", "Sn": "12 Pd at 2.79 Å [cuboctahedron]"}, "shortest_distances_of_other_pairs_Å": {"Ag–Sn": 3.94}, "lowest_mixture_of_other_formulas": [{"formula": "Pd13Sn2", "space_group": "P-1", "share_of_atoms": 0.469, "formation_energy_eV_per_atom": -0.291, "structure_is_from": "OQMD"}, {"formula": "Pd", "share_of_atoms": 0.406}, {"formula": "PdAg", "space_group": "R-3m", "share_of_atoms": 0.125, "formation_energy_eV_per_atom": -0.076, "structure_is_from": "the Materials Project"}], "energy_above_that_mixture_meV_per_atom": 6}, "notes_on_the_results": {"notes": ["The relaxed crystal is itself among the listed phases, one from Alexandria.", "No lower state came from starting with parallel or opposed spins. The first, coarse run had moments, which died in the relaxation."]}, "run_times": {"relaxation_and_ground_state": ["The learned potential PET-MAD, first guess at the structure, which DFT may not use (16 atoms): 12 s on 4 vCPUs (AMD EPYC).", "r²SCAN single point, 19 runs (16 atoms): from 18 s (150 k-points, light settings) to 1.8 min (150 k-points, spin-polarised, light settings) on 4 vCPUs, summing to 17 min.", "r²SCAN relaxation (16 atoms, 150 k-points, spin-polarised, 5 steps): 41 s on 16 vCPUs (Intel Xeon Platinum 8124M).", "r²SCAN relaxation, 2 runs (16 atoms): 77 s (150 k-points, spin-polarised, 5 steps) and 1.8 min (864 k-points, 4 steps) on 4 vCPUs (Intel Xeon).", "r²SCAN single point with band energies (16 atoms, 245 k-points, bands at 100 k-points): 26 s on 4 vCPUs (AMD EPYC).", "r²SCAN single point with density of states (16 atoms, 72 k-points, 576-point k-mesh for the density of states): 13 s on 4 vCPUs (AMD EPYC).", "r²SCAN+SOC single point with density of states (16 atoms, 72 k-points, 576-point k-mesh for the density of states): 78 s on 4 vCPUs (AMD EPYC).", "Together these used 98 vCPU-minutes."]}}